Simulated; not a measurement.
{"formula": "Na2SnF6", "space_group": "P4_2/mnm", "property": "electric field gradients and quadrupole couplings", "method": {"name": "r²SCAN", "program": "dft", "known_error": "In our tests on 74 crystals, 83 quadrupole couplings of various elements lay typically 10% from the measured ones, and within 25% four times in five, though small ones can be far off."}, "notes": ["The gradients are for atoms at rest. Vzz is the tensor's principal value of largest size. A coupling is the size of eQVzz/h, for the isotope's tabulated quadrupole moment Q (Stone, IAEA, INDC(NDS)-0833, 2021). A site's number counts its element's sites in the structure's order.", "Spin–orbit coupling is left out, which can move the gradients at and beside Sn. In our tests it moved some heavy elements' by next to nothing, and Bi's in Bi₂Se₃ by over half.", "The remaining notes are on the crystal's structure and ground state.", "The gap of a halide in r²SCAN is typically 25 to 35% too narrow, by our tests."], "caution": "Some of these results are doubtful; see the notes after them.", "values": {"sites": {"Na": {"Vzz_1e21_V_per_m2": -0.47, "asymmetry": 0.94, "Vzz_axis": "at right angles to c (towards a neighbouring F)", "isotope": "23Na", "quadrupole_coupling_size_MHz": 1.17, "highest_NQR_line_MHz": 0.665}, "Sn": {"Vzz_1e21_V_per_m2": -3.15, "asymmetry": 0.99}, "F1": {"Vzz_1e21_V_per_m2": 11.3, "asymmetry": 0.14}, "F2": {"Vzz_1e21_V_per_m2": 11.0, "asymmetry": 0.17}}}, "structure": {"cell": {"a": 5.043, "c": 10.069}, "sites": [["Na", "4e", 0, 0, 0.3363], ["Sn", "2a", 0, 0, 0], ["F", "4f", 0.2772, 0.2772, 0], ["F", "8j", 0.3135, 0.3135, 0.3549]], "relaxed_in": "r²SCAN", "starting_structure": "a calculated one from the Materials Project"}, "ground_state": {"method": "r²SCAN", "program": "dft", "energy_above_hull_meV_per_atom": 0, "magnetic_order": "none"}, "notes_on_the_results": {"notes": ["Where the asymmetry is near 1, Vzz's sign and axis say little."]}, "run_times": {"this_property": ["r²SCAN single point with electric field gradients (18 atoms, 144 k-points): 10 s on 4 vCPUs (AMD EPYC)."]}}